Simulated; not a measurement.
{"formula": "LiScTeS4", "space_group": "Imma", "property": "band gap", "method": {"name": "HSE06, without phonons or spin–orbit coupling, but for the values that name the coupling", "program": "dft", "known_error": "In our tests on 150 semiconductors to which it gave 1 to 4 eV, HSE06 missed the measured gap by 0.3 eV on average, and was up to about 1 eV too narrow in ionic ones."}, "notes": ["The change that spin–orbit coupling makes to the gap is from HSE06 made self-consistent with it.", "In our tests on 16 gaps under 4 eV, HSE06 with the coupling was 0.2 eV narrower than measured on average, and it can be 1 eV narrower in an ionic crystal.", "Coordinates of k are in the reciprocal axes of the conventional cell."], "structure": {"cell": {"a": 7.499, "b": 7.677, "c": 10.908}, "sites": [["Li", "4e", 0, 0.25, 0.6415], ["Sc", "4c", 0.25, 0.25, 0.25], ["Te", "4a", 0, 0, 0], ["S", "8h", 0, 0.0191, 0.2418], ["S", "8i", 0.2477, 0.25, 0.011]], "relaxed_in": "r²SCAN", "starting_structure": "a calculated one from the Alexandria database"}, "values": {"band_gap_eV": 1.25, "gap_type": "indirect", "valence_top_at": "zone-boundary point k = (0, 0, 1)", "conduction_bottom_at": "zone-boundary point k = (0.5, 0, 0.5)", "least_direct_gap_eV": 1.92, "least_direct_gap_at": "zone-boundary point k = (0, 0, 1)", "band_gap_with_spin_orbit_eV": 1.18, "least_direct_gap_with_spin_orbit_eV": 1.77}, "ground_state": {"method": "r²SCAN", "program": "dft", "energy_above_hull_meV_per_atom": 42, "band_gap_eV": 0.95, "band_gap_with_spin_orbit_eV": 0.89, "magnetic_order": "none"}, "run_times": {"this_property": ["HSE06 single point with band energies, 2 runs (14 atoms): 21 s (16 k-points, bands at 1 k-point) and 33 s (48 k-points, bands at 3 k-points) on 16 vCPUs (Intel Xeon).", "HSE06+SOC single point with band energies (14 atoms, 16 k-points, bands at 1 k-point): 91 s on 16 vCPUs (Intel Xeon).", "Together these used 39 vCPU-minutes."]}}